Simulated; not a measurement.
{"formula": "Cs2KCoF6", "space_group": "Immm", "property": "electric field gradients and quadrupole couplings", "method": {"name": "r²SCAN+U (U = 2.3 eV on Co)", "program": "dft", "known_error": "In our tests on 74 crystals, none a known magnet or with a U, 83 quadrupole couplings lay typically 10% from the measured ones, but small ones can be far off, and in four salts with nearly degenerate d orbitals Fe's Mössbauer splittings were mostly 1.6 to 3 times too large."}, "notes": ["The gradients are for atoms at rest. Vzz is the tensor's principal value of largest size. A coupling is the size of eQVzz/h, for the isotope's tabulated quadrupole moment Q (Stone, IAEA, INDC(NDS)-0833, 2021). A site's number counts its element's sites in the structure's order.", "The gradients are those of the magnetic state, whose order, uneven filling of the orbitals or slight distortion can give a site a gradient or an asymmetry that the structure's symmetry forbids. Where it makes a site's atoms differ, the largest is given. An NQR line leaves out the hyperfine field of that order, which would split it.", "The remaining notes are on the crystal's structure and ground state.", "In our tests on five chlorides and bromides, the gap in r²SCAN with a U was up to 1.5 eV too narrow. We have tested no fluoride, whose gap may be several eV too narrow.", "r²SCAN+U can choose the wrong magnetic order, or give one to a crystal that really has none.", "With a U, an order of the d orbitals can distort a crystal far more than it really does."], "caution": "The crystal's structure or ground state is in some doubt; see the notes after the results.", "structure": {"cell": {"a": 6.325, "b": 6.371, "c": 9.047}, "sites": [["Cs", "4i", 0, 0, 0.2508], ["K", "2b", 0, 0.5, 0.5], ["Co", "2d", 0.5, 0, 0.5], ["F", "4j", 0.5, 0, 0.2841], ["F", "8n", 0.211, 0.2843, 0]], "relaxed_in": "r²SCAN+U (U = 2.3 eV on Co)", "starting_structure": "a calculated one from the Materials Project"}, "values": {"sites": {"Cs": {"Vzz_1e21_V_per_m2": -0.91, "asymmetry": 0.76, "isotope": "133Cs", "quadrupole_coupling_size_MHz": 0.076, "highest_NQR_line_MHz": 0.015}, "K": {"Vzz_1e21_V_per_m2": -0.28, "asymmetry": 0.58, "isotope": "39K", "quadrupole_coupling_size_MHz": 0.406, "highest_NQR_line_MHz": 0.214}, "Co": {"Vzz_1e21_V_per_m2": 23.6, "asymmetry": 0.09, "Vzz_axis": "along b", "isotope": "59Co", "quadrupole_coupling_size_MHz": 240, "highest_NQR_line_MHz": 51.3}, "F1": {"Vzz_1e21_V_per_m2": 7.12, "asymmetry": 0.33}, "F2": {"Vzz_1e21_V_per_m2": 7.48, "asymmetry": 0.16}}}, "ground_state": {"method": "r²SCAN+U", "program": "dft", "energy_above_hull_meV_per_atom": 0, "magnetic_order": "antiferromagnetic", "kind_of_order_is_decided_in_this_method": false}, "notes_on_the_results": {"notes": ["By Löwdin's projections, Co's d orbitals hold 6.70 electrons, and dxy + dx²−y² − (dxz + dyz)/2 − dz² is +0.80, with z along the axis of Vzz. These counts move charge from anions to cations, so they compare only between sites with like neighbours, and to about 0.03 electron. A positive imbalance makes Vzz more positive, but uneven p orbitals, which aren't counted, often outweigh it.", "The remaining notes are on the crystal's structure and ground state.", "The crystal's structure is within 0.1 Å of space group Fm-3m.", "The crystal's relaxation began in space group Fm-3m with 10 atoms in the primitive cell, and didn't keep that symmetry.", "The magnetic order is undecided, since the lowest states are too close to rank with confidence.", "The electrons with a U may settle in several states, and this is the lowest that a search found in this cell."]}, "run_times": {"this_property": ["r²SCAN+U single point with electric field gradients (20 atoms, 108 k-points, spin-polarised): 28 s on 16 vCPUs (AMD EPYC).", "r²SCAN+U single point (20 atoms, 108 k-points, spin-polarised): 55 s on 16 vCPUs (Intel Xeon).", "Together these used 22 vCPU-minutes."]}}